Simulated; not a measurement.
{"formula": "Ba2CaV2O8", "space_group": "R-3m", "property": "band gap", "method": {"name": "HSE06, without phonons or spin–orbit coupling, but for the values that name the coupling", "program": "dft"}, "notes": ["HSE06's band edges were sought on its k-mesh, at points where the ground state's bands lie at or near their edges, and where its own levels pointed to a narrower gap. So a place that symmetry doesn't fix is usually taken from those bands, and is only rough.", "Coordinates of k are in the reciprocal axes of the conventional cell."], "structure": {"cell": {"a": 5.711, "c": 20.779}, "sites": [["Ba", "6c", 0, 0, 0.2014], ["Ca", "3a", 0, 0, 0], ["V", "6c", 0, 0, 0.4006], ["O", "6c", 0, 0, 0.3203], ["O", "18h", 0.1685, 0.8315, 0.0939]], "relaxed_in": "r²SCAN", "starting_structure": "a calculated one from the Open Quantum Materials Database"}, "values": {"band_gap_eV": 5.39, "gap_type": "indirect", "valence_top_at": "zone-boundary point k = (0, 0, 1.5)", "conduction_bottom_at": "zone-boundary point k = (0.5, 0, 0.5)", "least_direct_gap_eV": 5.55, "least_direct_gap_at": "near k = (0.37, 0, 0.99)", "band_gap_with_spin_orbit_eV": 5.38}, "ground_state": {"method": "r²SCAN", "program": "dft", "energy_above_hull_meV_per_atom": 54, "band_gap_eV": 4.2, "magnetic_order": "none"}, "notes_on_the_results": {"notes": ["The gap with spin–orbit coupling is HSE06's, less the 0.01 eV that the coupling takes from the gap in r²SCAN on this structure."], "on_the_method": {"known_error": "In our tests on 35 oxides of early transition metals to which it gave over 4 eV, HSE06's gap was always wider than the measured one, mostly an edge of absorption, by 1.0 eV on average."}}, "run_times": {"this_property": ["HSE06 single point with band energies (13 atoms, 36 k-points, bands at 3 k-points): 15 s on 16 vCPUs (AMD EPYC).", "r²SCAN+SOC single point with band energies (13 atoms, 4×4×4 k-mesh, with a search for the band edges over many further k-points): 11 s on 16 vCPUs (AMD EPYC).", "Together these used 6.9 vCPU-minutes.", "Of these, the runs added for a study of the band edges with spin–orbit coupling (methods run: r²SCAN+SOC) used 2.9 vCPU-minutes.", "A calculation may also rest on runs that weren't added for it."]}}